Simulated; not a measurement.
{"material": "amorphous Ga₀.₆Dy₀.₄O₁.₅ on GaN", "family": "amorphous insulators on GaN and silicon carbide", "design": {"channel": "GaN", "host": "Ga", "guest": "Dy", "share": 0.4, "nitrogen": 0}, "what": "one cell of amorphous Ga₀.₆Dy₀.₄O₁.₅", "formula": "Dy18Ga26O66", "method": "Quenched from the melt with the learned potential PET-MAD, which also gave the vibrations, and relaxed with its cell in r²SCAN (our DFT code). The gap with vibrations is from one snapshot, so its difference from the gap at rest is noisy. A gap is at Γ. It passes over one filled level for every 20 anions, and up to as many empty ones that are spread over fewer than ten atoms. The optical permittivity is from r²SCAN in VASP.", "check_against_measurements": {"summary": "Barriers for holes were compared with 18 photoemission values from three groups, mostly of simple oxides on GaN. A change of insulator within one group's values was 0.63 eV off, against 1.03 eV for predicting no change, but among the metal oxides alone it was hardly better than predicting no change. Barriers for electrons failed the same check (1.6 eV off, no better than no change), and oxynitrides, the interface's own dipole and the other properties are unchecked.", "properties": {"barrier for holes": {"bar": "missed, with an error in a change of 0.63 eV, where 0.5 was allowed and predicting no change gives 1.03", "least_change_taken_as_resolved": "0.65 eV"}}, "failed": {"barrier for electrons": "an error in a change of 1.63 eV, against a bar of 0.50 and 1.60 for predicting no change"}}, "known_limit": "Against 12 measured cases on GaN and SiC, ten of this method's conduction edges were within about 0.8 eV, as often high as low. MgO's was about 3 eV too low, and that of an oxide of Al and Ti 1.5 eV too high. So a change in the barrier for electrons between insulators was no better than predicting none. Where our DFT code holds a lanthanide's 4f shell in the core, it uses pslibrary's PAW files with an added f projector. That projector was set by agreement with VASP, so a repeat in VASP isn't wholly independent.", "caveats": ["The learned potential treated Dy as Y. DFT has Dy with its 4f shell in the core, so the edges leave out any 4f levels.", "By our own rule, a cell is partly crystallised if its cations' strongest Bragg peak is over half a perfect crystal's. Glassy ones have 0.15 to 0.4 of it, and some lie between.", "The hybrid's gaps of these glasses can miss those of real films by about 2 eV either way. Silica's is 9.9 eV against a measured 8.9 (Afanas'ev and Stesmans, 2000), and MgO's barriers on GaN are 2.3 eV for holes and 0.1 for electrons, against a measured 1.2 and 2.8 (Supardan and colleagues, 2019)."], "quench_ps": 14.1, "partly_crystallised": false, "density_g_cm3": 6.176, "optical_permittivity_zz": 3.382, "gap_ev": {"r2scan": 3.305, "hse06": 4.387, "dielectric_dependent_pbe0": 5.563, "dielectric_dependent_pbe0_with_vibrations": 5.28}, "cations": {"Dy": {"anions_around": 6.056, "median_bond_angstrom": 2.285}, "Ga": {"anions_around": 4.462, "median_bond_angstrom": 1.88}}, "largest_force_left_ev_angstrom": 0.043, "structure_from_learned_potential": {"lattice_angstrom": [[11.648, 0.0, 0.0], [0.0, 11.648, 0.0], [0.0, 0.0, 11.648]], "sites_fractional": [["O", 0.2052, 0.4915, 0.253], ["O", 0.2644, 0.9972, 0.3229], ["O", 0.6446, 0.4053, 0.913], ["Ga", 0.545, 0.4039, 0.5071], ["O", 0.8834, 0.0246, 0.8763], ["Dy", 0.3445, 0.3318, 0.7568], ["O", 0.5842, 0.6185, 0.9648], ["O", 0.2805, 0.6358, 0.9523], ["O", 0.5759, 0.4604, 0.1279], ["Ga", 0.7348, 0.5675, 0.5953], ["O", 0.8068, 0.704, 0.615], ["Dy", 0.7561, 0.8716, 0.2313], ["O", 0.7067, 0.5065, 0.7366], ["O", 0.0169, 0.836, 0.8268], ["Ga", 0.064, 0.2533, 0.0121], ["O", 0.412, 0.1058, 0.9133], ["Dy", 0.3309, 0.2244, 0.0345], ["Ga", 0.2879, 0.8523, 0.3876], ["Dy", 0.8285, 0.2729, 0.5247], ["Ga", 0.3644, 0.7361, 0.5874], ["Dy", 0.8325, 0.8378, 0.7479], ["O", 0.0759, 0.0905, 0.5068], ["O", 0.1493, 0.425, 0.48], ["Dy", 0.2206, 0.4992, 0.0733], ["O", 0.4335, 0.4977, 0.8103], ["O", 0.4413, 0.8474, 0.3504], ["O", 0.1788, 0.2942, 0.1194], ["O", 0.0722, 0.6717, 0.5572], ["O", 0.8464, 0.1133, 0.6283], ["O", 0.6633, 0.332, 0.5894], ["O", 0.7524, 0.235, 0.8062], ["Dy", 0.1046, 0.3396, 0.2857], ["O", 0.6737, 0.9363, 0.7615], ["O", 0.5464, 0.334, 0.3692], ["O", 0.5182, 0.2709, 0.7681], ["O", 0.3999, 0.3887, 0.5676], ["Ga", 0.8733, 0.4837, 0.3546], ["Ga", 0.2739, 0.3261, 0.5007], ["Ga", 0.8778, 0.1892, 0.253], ["O", 0.4587, 0.8488, 0.8542], ["Ga", 0.1657, 0.1006, 0.3774], ["O", 0.1811, 0.7621, 0.3141], ["O", 0.8032, 0.5279, 0.0261], ["O", 0.0929, 0.6796, 0.0827], ["O", 0.2413, 0.2391, 0.3734], ["Ga", 0.0586, 0.9912, 0.8722], ["O", 0.9753, 0.5172, 0.7934], ["Dy", 0.7946, 0.3171, 0.995], ["Ga", 0.7948, 0.0157, 0.0056], ["O", 0.1966, 0.4722, 0.7462], ["O", 0.9515, 0.8897, 0.5689], ["O", 0.2772, 0.7078, 0.7143], ["O", 0.7195, 0.2534, 0.198], ["Ga", 0.6859, 0.5769, 0.1325], ["Dy", 0.1229, 0.8189, 0.6608], ["O", 0.8054, 0.699, 0.8687], ["Ga", 0.5062, 0.4732, 0.9619], ["Ga", 0.8964, 0.1626, 0.7772], ["Dy", 0.558, 0.7978, 0.0109], ["O", 0.872, 0.0381, 0.1481], ["O", 0.0531, 0.1287, 0.2657], ["O", 0.0598, 0.4571, 0.994], ["Ga", 0.5369, 0.8789, 0.7117], ["Ga", 0.63, 0.3805, 0.253], ["O", 0.9152, 0.328, 0.3511], ["Ga", 0.6513, 0.3545, 0.751], ["O", 0.8438, 0.113, 0.3958], ["O", 0.7298, 0.7902, 0.3974], ["O", 0.3621, 0.6497, 0.4578], ["Ga", 0.0982, 0.1859, 0.6359], ["Dy", 0.1893, 0.5969, 0.4027], ["O", 0.461, 0.1631, 0.1543], ["O", 0.2172, 0.9319, 0.8517], ["Dy", 0.5888, 0.1115, 0.8198], ["O", 0.6836, 0.1335, 0.0017], ["O", 0.9879, 0.301, 0.6388], ["O", 0.3772, 0.3987, 0.0112], ["Ga", 0.303, 0.5838, 0.8056], ["Dy", 0.5611, 0.7158, 0.4095], ["Ga", 0.0787, 0.4002, 0.8441], ["Dy", 0.9616, 0.6205, 0.9507], ["Dy", 0.9064, 0.7414, 0.4526], ["Dy", 0.0294, 0.4957, 0.617], ["O", 0.9343, 0.823, 0.2764], ["O", 0.0847, 0.0901, 0.0022], ["O", 0.6369, 0.7174, 0.1839], ["Ga", 0.9222, 0.0341, 0.5129], ["Dy", 0.4298, 0.9835, 0.2245], ["O", 0.3956, 0.8639, 0.0872], ["O", 0.9849, 0.5897, 0.3453], ["Ga", 0.715, 0.57, 0.8824], ["O", 0.8528, 0.4811, 0.5189], ["O", 0.7413, 0.5002, 0.2723], ["O", 0.6186, 0.0024, 0.2236], ["O", 0.1911, 0.2843, 0.8862], ["Dy", 0.2376, 0.8091, 0.0037], ["Ga", 0.6159, 0.1405, 0.1499], ["O", 0.7234, 0.8822, 0.0336], ["O", 0.4552, 0.0165, 0.7024], ["O", 0.9378, 0.2689, 0.1209], ["Ga", 0.3642, 0.9828, 0.8284], ["O", 0.5171, 0.7753, 0.5978], ["O", 0.2441, 0.2319, 0.6268], ["Ga", 0.0641, 0.7728, 0.2079], ["Ga", 0.0346, 0.031, 0.142], ["O", 0.9574, 0.2783, 0.887], ["O", 0.2648, 0.8592, 0.543], ["O", 0.6074, 0.5526, 0.5024], ["O", 0.1124, 0.8997, 0.1201], ["O", 0.0475, 0.0898, 0.748]]}, "structure_after_r2scan": {"lattice_angstrom": [[11.392, 0.138, -0.196], [0.138, 11.792, -0.297], [-0.196, -0.297, 11.608]], "sites_fractional": [["O", 0.1997, 0.4955, 0.2499], ["O", 0.2624, 0.9971, 0.3355], ["O", 0.6427, 0.4051, 0.909], ["Ga", 0.5413, 0.4086, 0.5045], ["O", 0.8884, 0.0232, 0.8835], ["Dy", 0.3427, 0.3352, 0.765], ["O", 0.5809, 0.6176, 0.9719], ["O", 0.2837, 0.632, 0.9553], ["O", 0.5638, 0.4649, 0.1251], ["Ga", 0.7364, 0.566, 0.6006], ["O", 0.8213, 0.6952, 0.6162], ["Dy", 0.7522, 0.8737, 0.2371], ["O", 0.6986, 0.5041, 0.735], ["O", 0.0295, 0.8373, 0.8361], ["Ga", 0.0591, 0.2655, 0.012], ["O", 0.415, 0.107, 0.8989], ["Dy", 0.3214, 0.215, 0.0222], ["Ga", 0.2921, 0.8539, 0.3936], ["Dy", 0.8382, 0.2763, 0.5299], ["Ga", 0.3742, 0.728, 0.5897], ["Dy", 0.842, 0.8253, 0.7582], ["O", 0.0766, 0.0984, 0.5145], ["O", 0.147, 0.4318, 0.4791], ["Dy", 0.2227, 0.4959, 0.0707], ["O", 0.4371, 0.4994, 0.8091], ["O", 0.4434, 0.8441, 0.3435], ["O", 0.1818, 0.3017, 0.1169], ["O", 0.0798, 0.6795, 0.5626], ["O", 0.8488, 0.1219, 0.6282], ["O", 0.664, 0.3294, 0.5822], ["O", 0.7444, 0.2288, 0.8086], ["Dy", 0.1034, 0.344, 0.2835], ["O", 0.6907, 0.9385, 0.7543], ["O", 0.5282, 0.3465, 0.3594], ["O", 0.5162, 0.2652, 0.7549], ["O", 0.3998, 0.399, 0.5737], ["Ga", 0.8656, 0.4795, 0.3633], ["Ga", 0.2728, 0.3314, 0.5062], ["Ga", 0.8796, 0.1896, 0.2553], ["O", 0.4789, 0.8518, 0.8474], ["Ga", 0.1666, 0.1091, 0.3877], ["O", 0.1765, 0.765, 0.323], ["O", 0.8002, 0.5251, 0.0305], ["O", 0.0942, 0.6809, 0.081], ["O", 0.2413, 0.243, 0.3749], ["Ga", 0.0655, 0.9961, 0.8758], ["O", 0.9659, 0.5174, 0.7927], ["Dy", 0.7826, 0.3071, 0.9991], ["Ga", 0.7924, 0.0112, 0.007], ["O", 0.1927, 0.475, 0.7463], ["O", 0.9578, 0.8943, 0.5703], ["O", 0.2864, 0.7083, 0.7164], ["O", 0.71, 0.2542, 0.1944], ["Ga", 0.6799, 0.5771, 0.1326], ["Dy", 0.1321, 0.8313, 0.6631], ["O", 0.7996, 0.6945, 0.873], ["Ga", 0.5014, 0.4719, 0.9607], ["Ga", 0.8908, 0.1528, 0.7831], ["Dy", 0.5562, 0.7986, 0.0119], ["O", 0.8755, 0.0445, 0.1481], ["O", 0.0561, 0.1366, 0.2678], ["O", 0.0592, 0.4468, 0.9874], ["Ga", 0.553, 0.8755, 0.7043], ["Ga", 0.6196, 0.3842, 0.2498], ["O", 0.913, 0.326, 0.3552], ["Ga", 0.6471, 0.3507, 0.7449], ["O", 0.8466, 0.1154, 0.3964], ["O", 0.7299, 0.7971, 0.4025], ["O", 0.3686, 0.6482, 0.4521], ["Ga", 0.108, 0.1875, 0.6545], ["Dy", 0.1889, 0.5993, 0.4041], ["O", 0.4474, 0.1563, 0.15], ["O", 0.2247, 0.9308, 0.8434], ["Dy", 0.588, 0.1095, 0.8101], ["O", 0.6763, 0.1275, 0.9997], ["O", 0.0041, 0.3125, 0.6614], ["O", 0.3725, 0.3843, 0.9874], ["Ga", 0.3018, 0.5843, 0.8033], ["Dy", 0.5655, 0.7102, 0.401], ["Ga", 0.062, 0.3879, 0.8251], ["Dy", 0.9558, 0.6075, 0.96], ["Dy", 0.91, 0.7452, 0.4526], ["Dy", 0.032, 0.5119, 0.6182], ["O", 0.9326, 0.8196, 0.2759], ["O", 0.1007, 0.0982, 0.0062], ["O", 0.6367, 0.7203, 0.1882], ["Ga", 0.9245, 0.0354, 0.5153], ["Dy", 0.4204, 0.9836, 0.2265], ["O", 0.387, 0.8686, 0.0782], ["O", 0.9778, 0.5829, 0.3587], ["Ga", 0.709, 0.5664, 0.8835], ["O", 0.8531, 0.4725, 0.5263], ["O", 0.7322, 0.501, 0.2744], ["O", 0.6125, 0.0049, 0.2225], ["O", 0.1802, 0.2763, 0.8682], ["Dy", 0.226, 0.8054, 0.9904], ["Ga", 0.6064, 0.1375, 0.1476], ["O", 0.726, 0.8797, 0.0367], ["O", 0.4587, 0.0049, 0.6911], ["O", 0.9378, 0.2748, 0.1267], ["Ga", 0.373, 0.9764, 0.8195], ["O", 0.5308, 0.7638, 0.5957], ["O", 0.2524, 0.2324, 0.6243], ["Ga", 0.0675, 0.7823, 0.2052], ["Ga", 0.0415, 0.0406, 0.139], ["O", 0.9448, 0.2729, 0.8912], ["O", 0.2769, 0.8564, 0.5498], ["O", 0.6106, 0.5515, 0.4981], ["O", 0.112, 0.903, 0.1184], ["O", 0.0492, 0.0845, 0.7496]]}, "run_times": ["r²SCAN and HSE06 on the channel's crystal in our DFT code (4 atoms): 11 s on 16 vCPUs (Intel Xeon).", "melt, quench and vibrations of the glass with PET-MAD, 6 runs (110 atoms): 1,735 to 2,980 s each on 4 vCPUs (AMD EPYC).", "r²SCAN relaxation of the glass in our DFT code, 6 runs (110 atoms): 299 to 1,157 s each on 16 vCPUs (Intel Xeon).", "levels of the glass in our DFT code, once with HSE06 and twice with dielectric-dependent PBE0, 6 runs (110 atoms): 525 to 899 s each on 16 vCPUs (Intel Xeon).", "melt and quench of the insulator on the channel with PET-MAD, 10 runs (297 atoms): 724 to 2,977 s each on 16 vCPUs (AMD EPYC, Intel Xeon).", "r²SCAN relaxation of the stack in our DFT code, 10 runs (387 atoms): 393 to 1,155 s each on 16 vCPUs (Intel Xeon)."]}